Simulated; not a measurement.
{"formula": "Ru3GaAl2", "space_group": "Cmmm", "property": "plasma frequency and Fermi velocity", "method": {"name": "r²SCAN", "program": "The DFT code and BoltzTraP2 26.3.1", "known_error": "In our tests on 28 metals, its plasma frequencies missed the measured ones by 13% in the median and were mostly too high, most of all in the magnets Fe and FeSn, at 1.7 and 2.6 times the measured."}, "notes": ["BoltzTraP2 interpolated the bands from 1089 irreducible k-points. The sums over the Fermi surface are at 300 K, without spin–orbit coupling. The plasma frequency is Drude's, unscreened. All electrons are taken to have one mean free path λ, which isn't calculated. Correlations that make electrons heavier are left out."], "values": {"plasma_frequency_eV": 6.91, "rms_fermi_velocity_1e5_m_per_s": 5.45, "resistivity_times_mean_free_path_1e-16_ohm_m2": 6.34, "lowest_plasma_frequency_eV": 6.56, "highest_plasma_frequency_eV": 7.08, "resistivity_times_mean_free_path_along_best_axis_1e-16_ohm_m2": 5.8, "resistivity_times_mean_free_path_along_worst_axis_1e-16_ohm_m2": 6.98}, "structure": {"cell": {"a": 4.221, "b": 12.676, "c": 2.989}, "sites": [["Ru", "2a", 0, 0, 0], ["Ru", "4i", 0, 0.3343, 0], ["Ga", "2c", 0.5, 0, 0.5], ["Al", "4j", 0, 0.1686, 0.5]], "relaxed_in": "r²SCAN", "starting_structure": "a calculated one from the Alexandria database"}, "ground_state": {"method": "r²SCAN", "program": "dft", "energy_above_hull_meV_per_atom": 0, "magnetic_order": "none"}, "notes_on_the_results": {"notes": ["The plasma frequency is 7.08 eV along c, 7.07 along a and 6.56 along b, with a root mean square of 6.91. On their own k-mesh, these sums have 0.82 states per eV and atom at the Fermi level.", "The resistivity times λ is 5.80 × 10⁻¹⁶ Ω m² along c, 6.33 along a and 6.98 along b, with a harmonic mean of 6.34."]}, "run_times": {"this_property": ["r²SCAN single point with band energies, 3 runs (6 atoms, 560 k-points): from 12 s (bands at 161 k-points) to 18 s (bands at 320 k-points) on 4 vCPUs (AMD EPYC), summing to 46 s.", "r²SCAN single point with band energies, 2 runs (6 atoms, 560 k-points): 9 s (bands at 432 k-points) and 9 s (bands at 1,089 k-points) on 16 vCPUs (AMD EPYC).", "BoltzTraP2, band interpolation and Boltzmann transport, 3 runs (6 atoms, 7 bands): from 14 s (161 irreducible k-points) to 28 s (1,089 irreducible k-points) on 4 vCPUs, summing to 62 s.", "Together these used 12 vCPU-minutes."]}}